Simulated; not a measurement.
{"formula": "Mg2Zn2In", "space_group": "P4/mbm", "property": "optical response and colour of a metal", "method": {"name": "r²SCAN", "program": "dft", "known_error": "In our tests on 21 metals, its reflectance near 633 nm missed the measured one by 4 percentage points in the median, but by 19 to 28 in copper, TiN and AuAl₂, and in an earlier test by 38 in VN."}, "notes": ["The spectrum is that of independent particles, without local fields or spin–orbit coupling. The free electrons' damping isn't calculated, but taken as 0.1 eV. The transitions between bands are smeared by 0.1 eV, and their lifetimes, which would smooth peaks and dips, are left out.", "A reflectance is a flat surface's at normal incidence, and the colour is that of its mirror reflection in daylight. They and ε are means over polarisations. The film is free-standing and has that mean ε, and the sunlight is AM1.5G. The sphere is far smaller than the wavelength, and a value for a range is a mean over photon energy. The dip is the lowest clear local minimum from 390 to 750 nm, and its place is only rough.", "The lowest plasmon is taken as the first energy at which ε₁ rises through zero with an ε₂ under 2, or under 5 if that zero is sharp. The strongest peak of energy loss can lie far higher."], "values": {"unscreened_plasma_energy_of_free_electrons_eV": 7.25, "least_unscreened_plasma_energy_over_polarisations_eV": 6.44, "polarisation_of_plasmon_and_onset": "along c", "lowest_plasmon_eV": 2.22, "interband_onset_eV": null, "width_of_clear_window_above_plasmon_eV": 0.0, "reflectance_percent": {"450 nm": 75, "550 nm": 64, "633 nm": 87, "650 nm": 87}, "permittivity_at_633_nm": {"ε1": -29, "ε2": 17}, "dip_in_reflectance": {"wavelength_nm": 550, "reflectance_percent": 64}, "interband_ε2": {"0.5 eV": 41, "0.75 eV": 25, "1 eV": 52, "1.25 eV": 83, "1.5 eV": 43, "2 eV": 15, "3 eV": 11, "5 eV": 1.7}, "plasmonic_quality_−ε1/ε2_at_633_nm": 1.8, "colour_CIELAB": {"L*": 88, "a*": 11, "b*": -3, "C*": 12}, "sunlight_absorbed_by_an_opaque_piece_percent": 19, "daylight_through_a_10_nm_film_percent": 20, "width_of_hyperbolic_range_eV": 0.0, "absorption_of_a_small_sphere_in_water_um2_per_um3": {"400 to 700 nm": 10, "700 to 1350 nm": 1.1}, "mean_interband_ε2_from_800_to_2500_nm": 50}, "structure": {"cell": {"a": 6.875, "c": 4.127}, "sites": [["Mg", "4g", 0.1668, 0.6668, 0], ["Zn", "4h", 0.3734, 0.8734, 0.5], ["In", "2b", 0, 0, 0.5]], "relaxed_in": "r²SCAN", "starting_structure": "a calculated one from the Alexandria database"}, "ground_state": {"method": "r²SCAN", "program": "dft", "energy_above_hull_meV_per_atom": 78, "magnetic_order": "none"}, "notes_on_the_results": {"notes": ["The free electrons' plasma energy is 7.25 eV (6.4 across c and 8.7 along c). The plasmon is given for light polarised along c, where the crystal conducts best. With the transitions between bands, the lowest plasmon lies at 2.22 eV, where that polarisation's ε₁ rises through zero and ε₂, with the free electrons' part, is 5.0. With such a loss a zero counts only if its width is under a fifth of its energy, and this one's width is 0.25 eV, which depends on the assumed damping. By axis, the lowest plasmons are: none under 8 eV (a zero at 0.81 eV is too damped) across c and 2.22 eV along c.", "Up to 8 eV, the mean ε₂ of the transitions between bands has a local peak of 93 at 1.2 eV. For light polarised along c, the ε₂ of the transitions between bands is already over 1 at 0.3 eV, the lowest energy that is looked at, so no onset is given. It is over 1 at the plasmon, so no clear window, in which it would stay under 1, opens there.", "At 633 nm, depending on the polarisation, it reflects 85% across c and 90% along c, a contrast of 4 points by the unrounded values.", "Between 0.5 and 5 eV, a small sphere of it in water absorbs with its most prominent peak at 2.12 eV, where its cross-section for each volume is 28 μm² per μm³ and ε is −4.1 + 2.9i for the polarisation that absorbs most. By 5 eV that cross-section has risen further, to 107. The sphere's plasmon needs ε₁ near −3.5 and a small ε₂.", "From 0.82 eV to 1.16 eV, ε₁ is negative for one polarisation and positive for another, and that is the widest of several such stretches. But to count as hyperbolic it has to be larger in size than ε₂ in both, and no such range is 0.05 eV wide. Within that stretch it comes nearest at 0.96 eV, where ε is 37 + 68i across c and −88 + 13i along c."]}, "run_times": {"this_property": ["r²SCAN single point with independent-particle optics (10 atoms, 300 k-points, 150-point k-mesh for the optics, 117 bands, k·p interpolation between the k-points): 1.7 min on 4 vCPUs (Intel Xeon)."]}}